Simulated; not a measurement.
{"formula": "Tl5AgI4Br2", "space_group": "Amm2", "property": "orbital make-up of the electronic states", "method": {"name": "r²SCAN+rVV10, with Löwdin's projections of the states", "program": "our DFT code", "known_error": "In our tests on 61 crystals, our DFT code and VASP agreed within 0.05 eV on a centre and 1 point on a share nine times in ten, but another choice of orbitals often changes a share by 10 to 60% of itself, and typically moves a centre by 0.1 eV, or by 0.3 for an early metal's d and 0.7 for a metal's p."}, "notes": ["Our DFT code projects the states on free atoms' orbitals, made orthogonal by Löwdin's method, and our own script averages over energy, so counts and shares are approximate.", "A shell's centre is the mean energy of the middle 80% of its filled states, over all its element's atoms, and its marks are the means around their 10% and 90% points. Its count includes its share of the bonds, so a formally empty shell has one too.", "The shares of the highest filled and the lowest empty state are means over any states that are degenerate with them. Those within 0.3 eV can differ, since a flatter band nearby can outweigh that state.", "The rest of the states lies in shells that aren't named, such as most elements' outer s, or in no orbital, as between the atoms. Most metals' empty p shells aren't projected on, so their neighbours' counts and shares take in part of that weight.", "These states are calculated without spin–orbit coupling, which would split Br 4p, I 5p and Tl 6p.", "The remaining notes are on the crystal's structure and ground state.", "r²SCAN+rVV10 puts Cu's and Ag's filled d levels too high, so such a compound's gap is typically 1 to 2 eV too narrow, and can close.", "With spin–orbit coupling a gap in r²SCAN+rVV10 is usually too narrow, so it needn't be nearer the real one than the gap without."], "caution": "The crystal's structure or ground state is in some doubt; see the notes after the results.", "values": {"filled_shells": {"Tl 6s": {"electrons_per_atom": 1.9, "centre_eV": -4.39, "lower_mark_eV": -5.6, "upper_mark_eV": -0.9}, "Tl 6p": {"electrons_per_atom": 0.9, "centre_eV": null, "lower_mark_eV": null, "upper_mark_eV": -1.3}, "Ag 4d": {"electrons_per_atom": 9.9, "centre_eV": -2.94, "lower_mark_eV": -3.5, "upper_mark_eV": -1.1}, "I 5p": {"electrons_per_atom": 5.3, "centre_eV": -1.85, "lower_mark_eV": -3.9, "upper_mark_eV": -0.6}, "Br 4p": {"electrons_per_atom": 5.4, "centre_eV": -2.1, "lower_mark_eV": -3.9, "upper_mark_eV": -1.0}}, "shares_within_0.3_eV_of_the_valence_band_top_percent": {"I 5p": 51, "Tl 6s": 24, "Br 4p": 17, "Ag 4d": 6, "Tl 6p": 2, "the rest": 1}, "shares_within_0.3_eV_of_the_conduction_band_bottom_percent": {"Tl 6p": 83, "I 5p": 2, "Br 4p": 2, "Tl 6s": 1, "the rest": 11}, "shares_of_the_highest_filled_state_percent": {"I 5p": 44, "Tl 6s": 31, "Br 4p": 21, "Ag 4d": 2, "Tl 6p": 2}, "shares_of_the_lowest_empty_state_percent": {"Tl 6p": 86, "Tl 6s": 1, "I 5p": 1, "the rest": 12}}, "structure": {"cell": {"a": 10.238, "b": 11.515, "c": 8.29}, "sites": [["Tl", "2a", 0, 0, 0], ["Tl", "8f", 0.2458, 0.2193, 0.5068], ["Ag", "2b", 0.5, 0, 1.0054], ["I", "4c", 0.2827, 0, 0.7943], ["I", "4e", 0.5, 0.1817, 0.2366], ["Br", "4d", 0, 0.2119, 0.25]], "relaxed_in": "r²SCAN+rVV10", "starting_structure": "a calculated one from the Alexandria database"}, "ground_state": {"method": "r²SCAN+rVV10", "program": "our DFT code", "energy_above_hull_meV_per_atom": 94, "magnetic_order": "none"}, "notes_on_the_results": {"notes": ["Part of Tl 6p lies far down, among the s bands, which pull its lower mark down to −12.9 eV, and can pull its centre too, which comes out at −3.87 eV, so neither is given as a value.", "Energies are from the valence-band top, and states are counted down to −12 eV, or −17 for Tl 6s, Tl 6p, I 5p and Br 4p. A shell may have gaps between its marks, so its centre is a mean and needn't be a level. Weight in a distant band can pull a mark far out, and the centre too.", "The remaining notes are on the crystal's structure and ground state.", "The crystal's relaxation moved far from the starting structure."]}, "run_times": {"this_property": ["Our DFT code, r²SCAN+rVV10 single point with density of states (12 atoms, 48 k-points, 486-point k-mesh for the density of states): 1.7 min on 16 vCPUs (Intel Xeon)."]}}